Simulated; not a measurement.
{"formula": "C20H10O2", "space_group": "C2/c", "property": "band gap", "method": {"name": "HSE06, without phonons or spin–orbit coupling, but for the values that name the coupling", "program": "dft", "known_error": ""}, "notes": ["Coordinates of k are in the reciprocal axes of the conventional cell."], "structure": {"cell": {"a": 15.693, "b": 4.883, "c": 15.862, "beta": 90.29}, "sites": [["C", "8f", 0.0712, 0.1199, 0.3773], ["C", "8f", 0.1057, 0.3228, 0.3243], ["C", "8f", 0.1085, 0.4167, 0.582], ["C", "8f", 0.1256, 0.033, 0.9268], ["C", "8f", 0.1443, 0.3838, 0.0292], ["C", "8f", 0.1612, 0.2551, 0.631], ["C", "8f", 0.1919, 0.3723, 0.3203], ["C", "8f", 0.2144, 0.0101, 0.423], ["C", "8f", 0.2312, 0.3493, 0.0268], ["C", "8f", 0.2488, 0.2144, 0.3695], ["H", "8f", 0.003, 0.0884, 0.3813], ["H", "8f", 0.04, 0.3895, 0.5819], ["H", "8f", 0.0627, 0.4463, 0.2864], ["H", "8f", 0.1339, 0.0999, 0.6719], ["H", "8f", 0.2168, 0.5312, 0.2797], ["O", "8f", 0.091, 0.2258, 0.98]], "relaxed_in": "r²SCAN+rVV10", "starting_structure": "a measured one from the Crystallography Open Database"}, "values": {"band_gap_eV": 2.55, "gap_type": "direct", "valence_top_at": "zone-boundary point k = (0.5, 0.5, −0.5)", "conduction_bottom_at": "zone-boundary point k = (0.5, 0.5, −0.5)", "least_direct_gap_eV": 2.55, "band_gap_with_spin_orbit_eV": 2.55}, "ground_state": {"method": "r²SCAN+rVV10", "program": "dft", "energy_above_hull_meV_per_atom": 206, "band_gap_eV": 1.98, "magnetic_order": "none"}, "notes_on_the_results": {"notes": ["Spin–orbit coupling doesn't change the gap in r²SCAN on this structure, and so is taken not to change HSE06's.", "The remaining notes are on the crystal's structure and ground state.", "Its volume ends 5% smaller than in the measured structure from which it began. The calculation leaves out thermal and zero-point expansion."]}, "run_times": {"this_property": ["HSE06 single point with band energies (64 atoms, 25 k-points, bands at 5 k-points): 66 s on 32 vCPUs (Intel Xeon).", "r²SCAN single point, 2 runs (64 atoms): 9 s (25 k-points) and 17 s (80 k-points) on 16 vCPUs.", "r²SCAN single point with band energies, 2 runs (64 atoms, 25 k-points): 10 s (bands at 8 k-points) and 20 s (bands at 35 k-points) on 16 vCPUs (AMD EPYC).", "r²SCAN+SOC single point with band energies (64 atoms, 25 k-points, with a search for the band edges over many further k-points): 30 s on 16 vCPUs (AMD EPYC).", "Together these used 58 vCPU-minutes.", "Of these, the runs added for a study of the band edges with spin–orbit coupling (methods run: r²SCAN, r²SCAN+SOC) used 23 vCPU-minutes.", "A calculation may also rest on runs that weren't added for it."]}}